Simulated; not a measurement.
{"formula": "La2RuIr3Sb4", "space_group": "P-4m2", "property": "relaxed structure and formation energy", "method": {"name": "r²SCAN", "program": "our DFT code", "known_error": "On compounds other than oxides and halides in our tests, it missed measured formation enthalpies by 0.06 eV per atom and volumes by 1.6% on average. Its competing phases and elements may have used any of our builds. Put on one zero, their energies agreed within 0.13 meV per atom in nine of ten, but about one magnetic run in fifty ended in another state."}, "notes": ["A learned potential took the relaxation's first steps, and DFT finished it. No distortion of lower symmetry was looked for, except any that an order of spins or orbitals brings, so the crystal may be unstable against one.", "The values with spin–orbit coupling rest on a further run, with no atom moved. All the others leave it out. In our tests on six compounds, our DFT code and VASP differed by 0.01 eV per atom on average in the coupling's effect on the formation energy.", "The hull is built from a list of measured and predicted phases of these elements, in the same method. Most of those were relaxed by a learned potential and then loosely by DFT, which in a few left the potential's cell as it was.", "In our tests the cohesive energies of 22 transition metals missed by 0.4 eV per atom on average, and a compound carries its elements' errors in proportion.", "The states at the Fermi level are averaged over about 0.1 eV.", "A label such as Ir1 counts that element's sites, in the structure's order.", "Our list of phases has no other structure of this formula, so none was compared."], "structure": {"cell": {"a": 4.536, "c": 10.581}, "sites": [["La", "2g", 0, 0.5, 0.2491], ["Ru", "1a", 0, 0, 0], ["Ir", "1b", 0.5, 0.5, 0], ["Ir", "2g", 0, 0.5, 0.6229], ["Sb", "1c", 0.5, 0.5, 0.5], ["Sb", "1d", 0, 0, 0.5], ["Sb", "2g", 0, 0.5, 0.869]], "relaxed_in": "r²SCAN", "before_relaxation": {"source": "a calculated one from the Alexandria database", "space_group": "P-4m2", "cell": {"a": 4.551, "c": 10.661}, "sites": [["La", "2g", 0, 0.5, 0.2469], ["Ru", "1a", 0, 0, 0], ["Ir", "1b", 0.5, 0.5, 0], ["Ir", "2g", 0, 0.5, 0.6246], ["Sb", "1c", 0.5, 0.5, 0.5], ["Sb", "1d", 0, 0, 0.5], ["Sb", "2g", 0, 0.5, 0.8686]]}}, "values": {"formation_energy_eV_per_atom": -0.754, "energy_above_hull_meV_per_atom": 23, "cohesive_energy_eV_per_atom": 5.32, "band_gap_eV": 0.0, "states_at_fermi_level_per_eV_per_atom": 0.54, "unenhanced_sommerfeld_coefficient_mJ_per_K2_per_mol_of_atoms": 1.26, "density_g_per_cm3": 11.0, "volume_Å3_per_atom": 21.77, "magnetic_order": "none", "formation_energy_with_spin_orbit_eV_per_atom": -0.739, "band_gap_with_spin_orbit_eV": 0.0, "states_at_fermi_level_with_spin_orbit_per_eV_per_atom": 0.52, "dimensions_of_bonding": 3, "is_polar": false, "nearest_neighbours_Å": {"Ir–Sb": 2.6, "Ru–Sb": 2.66, "La–Sb": 3.44}, "neighbours": {"La": "8 Sb (4 at 3.44 and 4 at 3.49 Å), 2 Ru at 3.48 Å and 6 Ir at 3.48 Å [1 more Sb at 4.02 Å]", "Ru": "4 Sb at 2.66 Å, 4 Ir at 3.21 Å and 4 La at 3.48 Å", "Ir1": "4 Sb at 2.66 Å, 4 Ru at 3.21 Å and 4 La at 3.48 Å", "Ir2": "5 Sb (1 at 2.60 and 4 at 2.61 Å) and 4 La at 3.48 Å", "Sb1 and Sb2": "4 Ir at 2.61 Å, 4 Sb at 3.21 Å and 4 La at 3.49 Å", "Sb3": "3 Ir (1 at 2.60 and 2 at 2.66 Å), 2 Ru at 2.66 Å and 4 La at 3.44 Å [1 more La at 4.02 Å]"}, "lowest_mixture_of_other_formulas": [{"formula": "La2Ir3Sb4", "space_group": "Pnma", "share_of_atoms": 0.75, "formation_energy_eV_per_atom": -0.86, "structure_is_from": "the Materials Project"}, {"formula": "Ru3Ir", "space_group": "P6_3/mmc", "share_of_atoms": 0.133, "formation_energy_eV_per_atom": -0.058, "structure_is_from": "the Materials Project"}, {"formula": "LaSb", "space_group": "Fm-3m", "share_of_atoms": 0.067, "formation_energy_eV_per_atom": -1.534, "structure_is_from": "the Materials Project"}, {"formula": "IrSb2", "space_group": "P2_1/c", "share_of_atoms": 0.05, "formation_energy_eV_per_atom": -0.434, "structure_is_from": "the Materials Project"}], "energy_above_that_mixture_meV_per_atom": 23}, "notes_on_the_results": {"notes": ["The formation energy is relative to double hcp La, hcp Ru, fcc Ir and rhombohedral Sb.", "No lower state came from starting with parallel or opposed spins."]}, "run_times": {"relaxation_and_ground_state": ["The learned potential PET-MAD, first guess at the structure, which DFT may not use (10 atoms): 16 s on 4 vCPUs (AMD EPYC).", "Our DFT code, r²SCAN single point, 8 runs: from 13 s (10 atoms, 144 k-points, light settings) to 51 s (20 atoms, 72 k-points, spin-polarised, light settings) on 4 vCPUs (AMD EPYC), summing to 3.8 min.", "Our DFT code, r²SCAN single point (20 atoms, 72 k-points, spin-polarised, light settings): 20 s on 16 vCPUs (AMD EPYC).", "Our DFT code, r²SCAN relaxation (10 atoms, 192 k-points, 8 steps): 19 s on 16 vCPUs (AMD EPYC).", "Our DFT code, r²SCAN single point with band energies (10 atoms, 196 k-points, bands at 121 k-points): 14 s on 16 vCPUs (AMD EPYC).", "Our DFT code, r²SCAN single point with density of states (10 atoms, 147 k-points, 1,176-point k-mesh for the density of states): 14 s on 16 vCPUs (AMD EPYC).", "Our DFT code, r²SCAN+SOC single point with density of states (10 atoms, 147 k-points, 1,176-point k-mesh for the density of states): 53 s on 16 vCPUs (AMD EPYC).", "Together these used 48 vCPU-minutes."]}}